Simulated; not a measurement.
{"formula": "LaCe3Pr2N6", "space_group": "C2/m", "property": "orbital make-up of the electronic states", "method": {"name": "r²SCAN, with Löwdin's projections of the states", "program": "our DFT code", "known_error": "In our tests on 61 crystals, our DFT code and VASP agreed within 0.05 eV on a centre and 1 point on a share nine times in ten, but another choice of orbitals often changes a share by 10 to 60% of itself, and typically moves a centre by 0.1 eV, or by 0.3 for an early metal's d and 0.7 for a metal's p."}, "notes": ["Our DFT code projects the states on free atoms' orbitals, made orthogonal by Löwdin's method, and our own script averages over energy, so counts and shares are approximate.", "A shell's centre is the mean energy of the middle 80% of its filled states, over all its element's atoms, and its marks are the means around their 10% and 90% points. Its count includes its share of the bonds, so a formally empty shell has one too.", "What a shell has below the lowest energy that is counted, as in the 2s bands of N, O and F, is left out, so its count can be short.", "Energies are from the Fermi level, and states are counted down to −12 eV. A shell may have gaps between its marks, so its centre is a mean and needn't be a level. Weight in a distant band can pull a mark far out, and the centre too.", "Densities of states are of both spins, and are converged to about 5%, except beside narrow peaks and in dips. Those at the Fermi level are averaged over about 0.1 eV, so beside a steep edge they take in its tail.", "The rest of the states lies in shells that aren't named, such as most elements' outer s, or in no orbital, as between the atoms. Most metals' empty p shells aren't projected on, so their neighbours' counts and shares take in part of that weight.", "The d shells of La, Ce and Pr are wide enough to take in part of the neighbours' states, so their weight in the filled states and at the Fermi level can be too high.", "The f shell of La is empty in the free atom, so its count is mixed in from other states, and its weight in the filled states and at the Fermi level depends much on the projection.", "These states are calculated without spin–orbit coupling, which would split Ce 4f.", "The remaining notes are on the crystal's structure and ground state.", "Pr is calculated as trivalent, with its 4f electrons held in the core, so their moment and levels are left out. Its PAW file is pslibrary's, regenerated with an added f projector that was set by agreement with VASP.", "r²SCAN leaves the 4f electron of trivalent Ce at the Fermi level, which can make an insulator a metal. A partly filled 4f shell has several states in r²SCAN, and a calculation can end in one that is up to 0.1 eV per atom above the lowest.", "r²SCAN can give a metal moments that are too large, or that the real one lacks, and can choose the wrong order."], "caution": "The crystal's structure or ground state is in some doubt; see the notes after the results.", "structure": {"cell": {"a": 15.868, "b": 3.634, "c": 7.284, "beta": 103.43}, "sites": [["La", "2a", 0, 0, 0], ["Ce", "2c", 0, 0, 0.5], ["Ce", "4i", 0.3327, 0, 0.1673], ["Pr", "4i", 0.3328, 0, 0.6655], ["N", "4i", 0.1634, 0, 0.5916], ["N", "4i", 0.1711, 0, 0.0747], ["N", "4i", 0.4964, 0, 0.2618]], "relaxed_in": "r²SCAN", "starting_structure": "a calculated one from the Alexandria database"}, "values": {"filled_shells": {"La 5d": {"electrons_per_atom": 1.5, "centre_eV": -2.51, "lower_mark_eV": -3.7, "upper_mark_eV": -0.5}, "La 4f": {"electrons_per_atom": 0.2, "centre_eV": -2.35, "lower_mark_eV": -3.4, "upper_mark_eV": -0.9}, "Ce 5d": {"electrons_per_atom": 1.6, "centre_eV": -2.81, "lower_mark_eV": -3.8, "upper_mark_eV": -1.1}, "Ce 4f": {"electrons_per_atom": 1.0, "centre_eV": -1.13, "lower_mark_eV": -2.9, "upper_mark_eV": -0.1}, "Pr 5d": {"electrons_per_atom": 1.6, "centre_eV": -2.52, "lower_mark_eV": -3.7, "upper_mark_eV": -0.4}, "N 2p": {"electrons_per_atom": 4.0, "centre_eV": -2.66, "lower_mark_eV": -3.7, "upper_mark_eV": -1.8}}, "states_at_the_fermi_level_per_eV_per_atom": 0.53, "mean_states_per_eV_per_atom_in_ranges_from_the_fermi_level": {"−1.5 to 0 eV": 0.2, "−0.3 to 0 eV": 0.56, "0 to 0.3 eV": 0.62, "0 to 1.5 eV": 2.05}, "shares_at_the_fermi_level_percent": {"Ce 4f": 70, "Pr 5d": 12, "Ce 5d": 8, "La 5d": 5, "N 2p": 3, "La 4f": 1, "the rest": 1}, "states_at_the_fermi_level_per_eV_per_atom_of_its_element": {"La 5d": 0.35, "La 4f": 0.037, "Ce 5d": 0.16, "Ce 4f": 1.5, "Pr 5d": 0.39, "N 2p": 0.035}}, "ground_state": {"method": "r²SCAN", "program": "our DFT code", "energy_above_hull_meV_per_atom": 0, "magnetic_order_without_the_4f_moments_of_Pr": "antiferromagnetic", "kind_of_order_is_decided_in_this_method": false}, "notes_on_the_results": {"notes": ["Within 1.5 eV of the Fermi level the density of states, per eV and atom and averaged over about 0.1 eV, is highest (4.42) at +1.10 eV. It stays above half of that from +0.73 to +1.33 eV. Within 1.5 eV of the Fermi level it is lowest (0.008) at −1.10 eV.", "The remaining notes are on the crystal's structure and ground state.", "The magnetic order is undecided, since the lowest states are too close to rank with confidence."]}, "run_times": {"this_property": ["Our DFT code, r²SCAN single point with density of states (24 atoms, 10×10×10 k-mesh, 19×19×19 k-mesh for the density of states, spin-polarised): 31 min on 32 vCPUs (Intel Xeon)."]}}